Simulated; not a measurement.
{"material": "amorphous SiO₂/largely crystalline HfO₂ with an oxide layer of 75% Pb and 25% Ta", "family": "dipole layers between amorphous silica and largely crystalline hafnia", "design": {"dopant": "Pb", "codopant": "Ta", "share": 25}, "added_cations_1e14_per_cm2": {"Pb": 5.44, "Ta": 1.81}, "method": "Learned potentials made this structure. NEP89 quenched the two films, and PET-MAD relaxed them, and then, with every mass set to 25 u, melted the middle of the stack at 5000 K, held it at 3200 K for 4.5 ps, cooled it to 1400 K in 9 ps and then to 100 K, and relaxed it. r²SCAN at 500 eV (PAW, Γ point, dipole correction) then relaxed it for up to 12 steps, towards 0.12 eV/Å. Atoms tagged 0 stayed where the potentials put them, and those tagged 2 moved as one body. The undoped stacks' and crystalline oxides' values were calculated beforehand in the DFT code, with the same PAW files. A threshold shift is the vacuum step of a blank, which is the same stack with a layer of HfO₂, less this stack's.", "check_against_measurements": "This method missed its check: for six elements, differences between mean shifts were 0.32 V off, where 0.25 was allowed and predicting no change gives 0.44. That supports a large change's direction, and not its size. The other quantities are unchecked. No measured shift was compared for Pb.", "limits": "There is no silicon channel, gate metal or fixed charge, and the layer was put at the interface by hand. The potentials have no explicit long-range electrostatics. PET-MAD's energies favour large dipoles more than r²SCAN's do, so it probably exaggerates differences between layers. The slab's free faces can set its gap. The melt's height is fixed by an assumed volume for each oxide, which the added thickness mostly repeats.", "note": "This is one small glass. Its step scatters from glass to glass by 0.6 to 1.2 V, depending on the layer, so only the mean of many is a prediction. A state's shares are as the DFT code divides it among the atoms, and another division would give other shares.", "zero_of_the_shifts": "The blank only adds HfO₂ to HfO₂, which should shift nothing, yet its vacuum step lies 0.26 ± 0.05 V from that of the stack with no layer, for an unknown cause. So the zero of these shifts is unsure by about that much, and those from the blank were mostly more negative than the measured ones.", "threshold_shift_of_all_cells_V": {"mean": -0.718, "standard_error": 0.073, "cells": 128, "mean_from_the_stack_with_no_layer": -0.453}, "r2SCAN": {"vacuum_step_hafnia_less_silica_eV": -0.711, "slab_gap_eV": 3.253, "highest_filled_state_shares": {"O": 0.74, "Si": 0.0, "Hf": 0.05, "Ta": 0.0, "Pb": 0.2}, "lowest_empty_state_shares": {"O": 0.38, "Si": 0.02, "Hf": 0.04, "Ta": 0.02, "Pb": 0.54}, "threshold_shift_V": -0.717, "largest_force_left_eV_per_angstrom": 0.055, "dopants": {"Pb": {"effective_coordination_number": 3.77, "oxygen_bond_angstrom": 2.381, "share_of_its_oxygens_on_Si": 0.3, "share_of_its_oxygens_on_Hf": 0.7}, "Ta": {"effective_coordination_number": 5.08, "oxygen_bond_angstrom": 1.935, "share_of_its_oxygens_on_Si": 0.0, "share_of_its_oxygens_on_Hf": 0.8}}, "Si_O_Si_bridges": 45, "oxygens_on_one_Si": 6, "O_O_bonds": 0}, "structure_from_the_learned_potentials": {"cell_angstrom": [10.5, 10.5, 30.0], "elements": "O Si Si Si O O O Si O O O Si Si O Si O Si Si Si O Si O O Si O O O Si Si O O O O O Si O O Si O O Si O O O O Si O O Si O O O O Si O Si O O O Si Si O O Si O O O O O O O O O O O O O O O Hf O O O Hf O O O Hf O O Hf O Hf O O O O Hf O O O Hf O O Hf O O Hf Hf Hf O O O Hf O Hf O O O O O Hf Hf Hf Hf O O O Hf Hf O O Hf O O O Hf Hf Hf O Hf O O O O O O Ta O O O Ta O Pb Pb O Pb Pb O O Pb O Pb", "tags": "0011110000011011100100011010011000111010011111001101010011111000110111101221211111121212122121112112222112212112212122121212211112221222112122211111111111111111111", "positions_angstrom": [[3.377, 3.662, 6.066], [4.443, 4.417, 7.05], [7.173, 6.514, 9.237], [3.324, 1.455, 13.735], [3.505, 5.597, 14.146], [9.839, 8.311, 12.139], [4.053, 10.207, 8.514], [3.452, 9.07, 7.512], [10.32, 10.194, 5.879], [0.429, 7.787, 7.162], [9.6, 4.135, 7.377], [3.431, 9.407, 12.368], [4.74, 0.089, 9.886], [0.727, 4.237, 5.422], [4.526, 4.343, 14.566], [4.256, 1.606, 10.044], [0.618, 8.574, 13.185], [1.226, 7.245, 8.511], [0.24, 4.218, 8.496], [1.38, 7.128, 13.448], [5.361, 7.169, 6.994], [0.87, 9.965, 8.334], [9.397, 2.346, 5.388], [9.755, 7.308, 10.836], [0.835, 1.319, 10.204], [4.699, 8.564, 6.607], [7.295, 2.399, 10.111], [9.644, 3.925, 5.79], [10.428, 0.563, 9.009], [0.058, 9.253, 14.531], [8.991, 0.245, 9.733], [4.219, 6.012, 6.927], [7.773, 5.666, 8.022], [6.551, 6.678, 6.002], [1.426, 2.342, 11.36], [4.344, 4.138, 16.168], [9.942, 3.828, 9.82], [0.819, 9.331, 6.834], [3.995, 2.92, 13.884], [2.749, 7.837, 8.349], [1.814, 3.294, 6.268], [8.303, 7.412, 10.043], [2.115, 1.62, 12.648], [4.191, 0.17, 13.121], [6.037, 4.647, 14.165], [2.905, 7.086, 14.056], [6.019, 4.172, 6.657], [0.948, 5.666, 8.607], [7.641, 0.82, 10.5], [6.352, 10.463, 9.922], [9.992, 1.498, 7.756], [1.807, 9.446, 12.431], [1.41, 1.772, 5.858], [4.033, 3.204, 10.043], [2.364, 9.515, 6.383], [7.235, 5.285, 6.512], [3.892, 8.01, 13.083], [2.53, 3.363, 10.673], [0.482, 7.76, 9.878], [9.676, 4.226, 11.383], [6.835, 3.809, 10.839], [4.112, 3.984, 8.574], [5.928, 7.349, 8.522], [10.37, 1.303, 6.174], [6.755, 5.327, 10.236], [0.251, 3.241, 12.083], [1.483, 3.366, 7.866], [7.738, 0.539, 12.09], [4.083, 9.503, 10.906], [8.129, 3.976, 11.868], [5.219, 3.666, 11.087], [8.346, 4.826, 5.396], [5.146, 7.187, 20.807], [3.345, 5.396, 22.794], [10.344, 0.145, 22.791], [8.614, 1.569, 20.924], [6.844, 7.924, 22.604], [1.238, 5.233, 16.886], [2.198, 9.808, 17.513], [1.487, 5.473, 19.107], [4.978, 4.006, 20.798], [8.639, 9.301, 20.695], [5.085, 8.19, 16.589], [10.345, 3.922, 24.18], [3.4, 1.601, 18.862], [8.593, 2.629, 24.551], [1.508, 4.069, 20.65], [1.594, 1.259, 23.074], [1.605, 9.236, 20.707], [5.094, 7.881, 24.559], [3.345, 3.921, 24.176], [10.4, 9.518, 18.922], [5.096, 1.258, 23.074], [3.137, 4.246, 18.745], [10.343, 6.81, 18.927], [9.935, 5.822, 11.462], [3.343, 2.67, 22.59], [6.771, 9.053, 17.126], [5.054, 1.442, 20.925], [1.598, 5.069, 24.61], [3.344, 0.143, 22.788], [8.594, 6.514, 23.091], [1.594, 2.628, 24.544], [2.739, 7.996, 15.408], [3.678, 9.63, 16.262], [8.595, 10.325, 24.608], [10.345, 5.398, 22.798], [6.986, 8.045, 20.43], [10.344, 9.178, 24.186], [8.719, 0.295, 19.287], [2.844, 6.991, 18.756], [5.094, 2.627, 24.546], [10.337, 2.674, 22.592], [8.561, 5.524, 19.059], [5.095, 5.068, 24.609], [10.354, 8.124, 20.467], [10.336, 7.925, 22.605], [8.592, 7.882, 24.566], [1.541, 6.703, 20.947], [6.843, 2.672, 22.591], [7.341, 9.297, 15.178], [8.594, 1.262, 23.076], [6.774, 3.186, 20.48], [5.097, 6.51, 23.087], [6.846, 3.921, 24.179], [6.786, 4.64, 19.026], [5.238, 0.148, 17.216], [10.23, 2.544, 16.322], [3.258, 7.947, 20.454], [3.345, 9.177, 24.183], [6.846, 5.397, 22.796], [1.596, 10.324, 24.604], [10.286, 2.934, 20.47], [5.093, 10.324, 24.605], [1.592, 7.882, 24.558], [8.596, 5.07, 24.612], [1.618, 0.192, 19.339], [3.307, 3.032, 20.482], [6.845, 9.176, 24.185], [1.69, 1.514, 20.939], [1.595, 6.511, 23.088], [6.845, 0.144, 22.791], [3.342, 7.922, 22.602], [8.539, 6.751, 20.862], [7.397, 7.45, 18.477], [9.694, 4.772, 14.609], [3.031, 0.816, 15.202], [10.11, 4.371, 16.37], [8.535, 5.305, 16.954], [10.219, 4.227, 18.732], [10.451, 1.468, 19.06], [5.143, 0.626, 19.164], [8.354, 10.432, 17.327], [7.765, 5.89, 14.636], [4.908, 5.654, 17.946], [6.761, 1.757, 19.005], [6.998, 9.151, 12.976], [0.658, 8.13, 16.753], [6.572, 9.725, 19.287], [8.623, 4.118, 20.659], [9.102, 0.637, 15.272], [3.943, 9.682, 19.679], [2.591, 2.923, 16.868]]}, "structure_after_r2SCAN": {"cell_angstrom": [10.5, 10.5, 30.0], "elements": "O Si Si Si O O O Si O O O Si Si O Si O Si Si Si O Si O O Si O O O Si Si O O O O O Si O O Si O O Si O O O O Si O O Si O O O O Si O Si O O O Si Si O O Si O O O O O O O O O O O O O O O Hf O O O Hf O O O Hf O O Hf O Hf O O O O Hf O O O Hf O O Hf O O Hf Hf Hf O O O Hf O Hf O O O O O Hf Hf Hf Hf O O O Hf Hf O O Hf O O O Hf Hf Hf O Hf O O O O O O Ta O O O Ta O Pb Pb O Pb Pb O O Pb O Pb", "tags": "0011110000011011100100011010011000111010011111001101010011111000110111101221211111121212122121112112222112212112212122121212211112221222112122211111111111111111111", "positions_angstrom": [[3.377, 3.662, 6.066], [4.443, 4.417, 7.05], [7.167, 6.524, 9.224], [3.265, 1.5, 13.621], [3.371, 5.62, 14.015], [9.764, 8.398, 12.025], [4.053, 10.207, 8.514], [3.452, 9.07, 7.512], [10.32, 10.194, 5.879], [0.429, 7.787, 7.162], [9.6, 4.135, 7.377], [3.409, 9.427, 12.293], [4.76, 0.116, 9.861], [0.727, 4.237, 5.422], [4.467, 4.404, 14.387], [4.232, 1.614, 10.057], [0.572, 8.674, 13.021], [1.226, 7.245, 8.511], [0.24, 4.218, 8.496], [1.28, 7.198, 13.267], [5.361, 7.169, 6.994], [0.87, 9.965, 8.334], [9.397, 2.346, 5.388], [9.718, 7.341, 10.779], [0.817, 1.366, 10.16], [4.699, 8.564, 6.607], [7.288, 2.455, 10.022], [9.644, 3.925, 5.79], [10.428, 0.563, 9.009], [0.021, 9.425, 14.32], [8.988, 0.257, 9.716], [4.219, 6.012, 6.927], [7.773, 5.666, 8.022], [6.551, 6.678, 6.002], [1.397, 2.402, 11.295], [4.336, 4.212, 15.992], [9.931, 3.848, 9.817], [0.819, 9.331, 6.834], [3.951, 2.958, 13.738], [2.749, 7.837, 8.349], [1.814, 3.294, 6.268], [8.287, 7.461, 9.972], [2.08, 1.625, 12.528], [4.138, 0.188, 13.082], [5.947, 4.726, 13.906], [2.774, 7.114, 13.944], [6.019, 4.172, 6.657], [0.948, 5.666, 8.607], [7.635, 0.883, 10.428], [6.368, 10.522, 9.825], [9.992, 1.498, 7.756], [1.788, 9.485, 12.238], [1.41, 1.772, 5.858], [4.024, 3.215, 10.036], [2.364, 9.515, 6.383], [7.235, 5.285, 6.512], [3.814, 8.031, 13.025], [2.513, 3.412, 10.623], [0.476, 7.769, 9.859], [9.648, 4.26, 11.379], [6.827, 3.829, 10.814], [4.112, 3.984, 8.574], [5.928, 7.349, 8.522], [10.37, 1.303, 6.174], [6.758, 5.359, 10.246], [0.253, 3.299, 12.064], [1.483, 3.366, 7.866], [7.69, 0.634, 12.021], [4.186, 9.502, 10.893], [8.11, 3.955, 11.851], [5.215, 3.679, 11.065], [8.346, 4.826, 5.396], [4.873, 7.434, 20.482], [3.067, 5.66, 22.466], [10.065, 0.409, 22.463], [8.32, 1.836, 20.593], [6.565, 8.188, 22.276], [0.999, 5.437, 16.575], [1.922, 9.948, 17.263], [1.23, 5.712, 18.807], [4.71, 4.25, 20.445], [8.369, 9.551, 20.396], [4.918, 8.339, 16.312], [10.066, 4.186, 23.851], [3.135, 1.836, 18.502], [8.314, 2.893, 24.223], [1.237, 4.319, 20.345], [1.316, 1.523, 22.745], [1.332, 9.482, 20.385], [4.815, 8.145, 24.231], [3.067, 4.185, 23.848], [10.111, 9.759, 18.612], [4.818, 1.522, 22.745], [2.859, 4.474, 18.427], [10.076, 7.036, 18.62], [9.856, 5.863, 11.418], [3.064, 2.934, 22.262], [6.58, 9.248, 16.827], [4.776, 1.689, 20.59], [1.32, 5.333, 24.282], [3.066, 0.407, 22.46], [8.316, 6.778, 22.763], [1.315, 2.892, 24.216], [2.543, 8.022, 15.282], [3.442, 9.718, 16.07], [8.316, 10.589, 24.279], [10.067, 5.662, 22.47], [6.718, 8.297, 20.128], [10.065, 9.442, 23.858], [8.442, 0.54, 18.98], [2.57, 7.236, 18.439], [4.816, 2.891, 24.217], [10.058, 2.938, 22.264], [8.297, 5.763, 18.749], [4.816, 5.332, 24.281], [10.078, 8.372, 20.151], [10.057, 8.189, 22.276], [8.313, 8.146, 24.238], [1.271, 6.954, 20.624], [6.565, 2.936, 22.263], [7.245, 9.35, 14.922], [8.315, 1.526, 22.748], [6.509, 3.418, 20.153], [4.818, 6.774, 22.759], [6.567, 4.185, 23.851], [6.538, 4.856, 18.685], [5.002, 0.31, 16.907], [9.965, 2.706, 16.046], [2.988, 8.198, 20.133], [3.066, 9.441, 23.854], [6.568, 5.661, 22.468], [1.317, 10.588, 24.276], [10.021, 3.182, 20.149], [4.815, 10.588, 24.277], [1.313, 8.146, 24.23], [8.318, 5.334, 24.283], [1.33, 0.426, 19.018], [3.043, 3.264, 20.155], [6.566, 9.44, 23.857], [1.428, 1.763, 20.607], [1.316, 6.775, 22.759], [6.567, 0.408, 22.463], [3.064, 8.185, 22.274], [8.266, 7.001, 20.545], [7.168, 7.674, 18.18], [9.526, 4.945, 14.342], [2.836, 0.907, 15.057], [9.881, 4.538, 16.117], [8.293, 5.516, 16.633], [9.957, 4.454, 18.405], [10.174, 1.71, 18.75], [4.88, 0.86, 18.823], [8.078, 10.715, 17.017], [7.598, 6.074, 14.398], [4.684, 5.897, 17.688], [6.483, 1.993, 18.672], [6.957, 9.179, 12.76], [0.392, 8.29, 16.476], [6.314, 9.963, 18.996], [8.36, 4.373, 20.344], [8.931, 0.868, 14.984], [3.688, 9.917, 19.36], [2.417, 3.167, 16.553]]}, "run_times": ["melt and quench of 2 cells with the learned potential PET-MAD, 64 runs (163 atoms): 2,686 to 6,185 s each on 4 vCPUs (AMD EPYC).", "r²SCAN relaxation, 128 runs (163 atoms): 104 to 767 s each on 16 vCPUs (AMD EPYC, Intel Xeon).", "HSE06 single point, 4 runs (163 atoms): 394 to 766 s each on 16 vCPUs (AMD EPYC, Intel Xeon)."]}